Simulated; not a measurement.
{"formula": "Sc4Mg3Cu", "space_group": "P4/mmm", "property": "electron–phonon coupling and superconductivity", "method": {"name": "An attempt at harmonic phonons and their coupling to the electrons by linear response in r²SCAN, without spin–orbit coupling", "program": "dft", "known_error": "In our tests, several metals that have been made had an imaginary phonon in PBEsol, and of the 48 that didn't, three had one in r²SCAN."}, "structure": {"cell": {"a": 3.255, "c": 16.517}, "sites": [["Sc", "2g", 0, 0, 0.1351], ["Sc", "2g", 0, 0, 0.4056], ["Mg", "1c", 0.5, 0.5, 0], ["Mg", "2h", 0.5, 0.5, 0.2682], ["Cu", "1d", 0.5, 0.5, 0.5]], "relaxed_in": "r²SCAN", "starting_structure": "a calculated one from the Alexandria database"}, "values": {"electron_phonon_coupling_lambda": null, "superconducting_temperature_K": null}, "ground_state": {"method": "r²SCAN", "program": "dft", "energy_above_hull_meV_per_atom": 19, "magnetic_order": "none"}, "notes_on_the_results": {"notes": ["No value is given. In r²SCAN it has an imaginary harmonic phonon, of 1.3i meV at q = (0.5, 0.25, 0) in the reciprocal axes of the cell that is given, which is small enough to be an error of the meshes or the functional. In that phonon, Cu has 83% of the atoms' mean square displacement and Sc 16%. That displacement is 95% in the plane of a and b. Of the mean square motion between Cu and its nearest neighbours (Sc), 15% is along the bonds and the rest across them. There were 2 runs, in which the phonons' mesh, the k-points and the Fermi surface's mesh stood for supercells of the following widths. At 13, 39 and 104 Å, a calculated phonon was imaginary, at 1.0i meV. At 13, 52 and 104 Å, a calculated phonon was imaginary, at 1.3i meV."]}, "run_times": {"this_property": ["r²SCAN single point, 2 runs (8 atoms): 4 s (50 k-points) and 8 s (484 k-points) on 4 vCPUs.", "r²SCAN relaxation (8 atoms, 256 k-points, 2 steps): 9 s on 4 vCPUs (AMD EPYC 9R45).", "r²SCAN DFPT electron–phonon coupling with its ground state, Boltzmann resistivity and Eliashberg equations, completed despite an imaginary phonon, 2 runs (8 atoms, 16-point q-mesh, 8,192-point fine k- and q-mesh): 7.0 min (1,024 k-points) and 8.5 min (432 k-points) on 60 vCPUs.", "Together these used 15 vCPU-hours."]}}